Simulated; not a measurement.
{"material": "amorphous Ge₃₂As₂₈Se₄₀", "nominal_atomic_percent": {"As": 28.0, "Ge": 32.0, "Se": 40.0}, "how_its_cells_were_made": "A learned potential (a NEP) cooled 6 melts of about 100 atoms (starting temperature 1200 K) at 0.7 K/ps, under 0.3 GPa, and another, PET-MAD, annealed them. VASP, in r²SCAN+rVV10 without spin, then relaxed each glass's atoms and volume at 0 K. The melts were cooled under a load, which was chosen to bring six trial glasses near their measured densities. So fast a quench leaves more disorder than a real glass has, and the composition may really crystallise or unmix.", "cell": "Number 2 of 6. One cell's values scatter about the glass's.", "atoms_in_the_cell": {"As": 28, "Ge": 32, "Se": 40}, "structure": {"method": "A learned potential's quench, last relaxed in r²SCAN+rVV10 by our DFT code.", "cubic_cell_side_angstrom": 13.979, "positions_angstrom": {"As": [[11.57, 13.32, 13.85], [11.95, 2.82, 0.9], [1.39, 1.3, 1.46], [1.95, 2.02, 10.74], [10.12, 11.45, 0.66], [7.51, 0.76, 11.35], [5.22, 0.05, 12.05], [10.99, 12.41, 11.59], [13.45, 10.08, 12.48], [5.77, 6.36, 5.05], [9.13, 7.29, 2.92], [5.7, 8.08, 8.81], [0.04, 1.34, 12.17], [7.06, 1.86, 9.16], [12.5, 3.08, 3.3], [12.3, 7.29, 0.96], [0.31, 3.03, 0.04], [8.99, 3.38, 9.2], [5.59, 9.7, 10.74], [7.94, 7.37, 9.52], [7.65, 12.84, 3.55], [8.76, 5.76, 1.01], [5.78, 4.95, 7.06], [11.49, 6.47, 3.13], [7.07, 6.24, 11.54], [5.36, 3.5, 9.81], [3.32, 3.89, 13.34], [0.48, 1.69, 3.71]], "Ge": [[13.59, 13.33, 3.61], [0.7, 10.32, 7.88], [13.72, 12.13, 13.84], [12.11, 9.88, 7.6], [7.13, 3.52, 2.9], [3.5, 2.56, 1.48], [12.72, 0.39, 6.35], [1.85, 6.61, 5.1], [1.44, 0.28, 8.99], [3.0, 11.21, 3.59], [4.6, 12.71, 10.06], [0.68, 8.23, 1.43], [10.65, 1.52, 3.75], [5.35, 13.38, 2.8], [6.93, 11.52, 5.53], [4.33, 2.31, 11.67], [8.56, 4.29, 11.44], [8.35, 7.48, 13.27], [1.63, 4.26, 9.58], [7.99, 5.33, 8.07], [11.92, 13.28, 8.47], [4.45, 2.69, 7.52], [7.7, 0.65, 5.26], [3.58, 6.0, 1.88], [4.0, 6.25, 8.22], [12.69, 7.88, 4.78], [13.33, 6.97, 8.65], [11.07, 5.15, 0.29], [8.06, 5.52, 4.37], [6.02, 8.53, 6.35], [11.45, 9.38, 13.81], [6.27, 9.34, 2.41]], "Se": [[6.66, 11.55, 9.61], [7.4, 2.7, 12.81], [0.84, 8.83, 4.52], [8.96, 1.96, 2.18], [0.83, 8.5, 9.57], [2.97, 7.91, 6.88], [13.35, 4.91, 9.87], [3.85, 4.07, 3.32], [8.17, 9.55, 6.05], [2.37, 4.24, 7.32], [3.49, 13.59, 4.23], [9.47, 5.89, 6.31], [3.99, 8.1, 2.79], [0.01, 12.38, 9.62], [9.75, 1.64, 5.94], [0.26, 12.48, 5.74], [6.12, 2.29, 4.83], [6.82, 9.17, 13.97], [5.45, 1.17, 1.21], [10.46, 11.43, 8.33], [0.28, 1.75, 7.63], [1.27, 5.84, 1.54], [4.69, 11.33, 1.66], [0.47, 11.62, 2.1], [4.75, 10.51, 5.73], [1.47, 13.46, 12.76], [3.19, 5.84, 10.45], [4.89, 5.61, 13.9], [7.02, 13.29, 7.11], [10.86, 4.52, 11.96], [13.4, 6.1, 6.33], [11.21, 7.92, 8.74], [1.33, 8.75, 13.09], [10.18, 8.41, 12.05], [3.43, 10.75, 10.83], [8.87, 11.86, 12.63], [10.81, 0.46, 10.28], [11.32, 9.67, 5.34], [11.23, 13.19, 3.39], [3.53, 13.56, 8.07]]}}, "density": {"method": "The volume that VASP's r²SCAN+rVV10 gave after the learned potential's quench.", "known_error": "It was about 4% under the measured density in 32 chalcogenide glasses and films.", "g_per_cm3": 4.61}, "thermal_conductivity": {"method": "Calculated by the harmonic theory of Allen and Feldman, in r²SCAN+rVV10 without spin, by our plane-wave PAW DFT code. That relaxed the cell's atoms again at its volume, to 0.003 eV/Å, and found its force constants by perturbation theory, at 300 eV and Γ. They were interpolated to 4×4×4 wavevectors, with the long-ranged forces of the Born charges. A mode's diffusivity sums its couplings to the others by the heat flux, and we gave that sum's delta function a Gaussian's standard deviation of 0.44 meV, which is four spacings of the lower half of the modes. The modes have Bose–Einstein statistics, and the structure is frozen at every temperature. Anharmonicity, the long free paths of sound waves, any electrons' heat and a film's interfaces are left out.", "known_error": "It usually reads low, and it failed its check on changes. For about 35 chalcogenide glasses and films at room temperature, it gave a median of about 0.75 of the measured value, and 0.6 to 1.15 for eight in ten. Most bulk selenides read about 0.7, as did Ge₂Sb₂Te₅, the best-measured film, while one laboratory's films and two Te-rich glasses mostly read high. It followed the changes among bulk Ge–Ga–Se glasses, but among like tellurides it did worse than assuming none. Other temperatures are unchecked, and many such glasses soften or crystallise below 600 K.", "at_300_k_w_per_m_k": 0.18, "along_x_y_and_z_at_300_k_w_per_m_k": [0.168, 0.202, 0.169], "by_temperature_w_per_m_k": {"100 K": 0.158, "150 K": 0.17, "200 K": 0.175, "250 K": 0.178, "300 K": 0.18, "400 K": 0.181, "500 K": 0.182, "600 K": 0.182}}, "dielectric_response": {"method": "Perturbation theory in r²SCAN+rVV10 by our DFT code, on one shifted k-point, with the ions' part from the harmonic modes at Γ. One soft mode can dominate that part in a cell.", "known_error": "These weren't checked against measurements, and defect levels in a quenched cell's gap can inflate them. In 99 chalcogenide cells the electronic constant was a median 6% above that of a method in VASP, and the static one 9%. In this cell, the program warned that the k-points may be too few for this response.", "electronic_dielectric_constant": 10.7, "static_dielectric_constant": 16.3, "mean_born_charges_e": {"As": -0.1, "Ge": 2.17, "Se": -1.66}}, "run_times": ["r²SCAN+rVV10 relaxation, perturbation theory with a field and Allen–Feldman sums in our DFT code (100 atoms): 923 s on 16 vCPUs (AMD EPYC)."]}